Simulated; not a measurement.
{"material": "Y on InAlAs₂(110)", "family": "semiconductors under one contact", "design": {"semiconductor": "InAlAs2", "face": "(110)", "contact": "Y"}, "name": "Y on InAlAs₂(110)", "semiconductor": "InAlAs2", "semiconductor_face": "(110)", "contact": "Y", "contact_structure": "hcp", "contact_space_group": "P6_3/mmc", "spin": "none, so any magnetic order is left out", "terminating_element": null, "segregated_element": null, "method": "Periodic cells of alternating semiconductor and contact, each with two interfaces and its own orientation of the contact, which takes the strain. The learned potential PET-MAD chose each cell's endings and arrangement. Our DFT code then relaxed all but the semiconductor's middle in r²SCAN (PAW, 480 eV). A barrier joins r²SCAN's Fermi level to the bulk's HSE06 band edges through the electrostatic potential in that middle, with spin–orbit coupling in the valence edge. It and the interface energy are means of the cell's two interfaces. The interface energy is against the bulk semiconductor and the strained contact, whose strain energy is the learned potential's, at the chemical potentials given, which are in the middle of any range that is left free, and against the pure element for any added atoms. That with no reservoir has each cell at the potentials that favour it least, of those that the two crystals allow with the difference between the two mixed elements held as given. A relaxation has settled once its forces are under 0.12 eV/Å and the next step promises under 0.03 eV, or once they are under 0.35 eV/Å and two steps have gained under 0.03 eV.", "check_against_measurements": {"summary": "The calculated electron barriers were compared with 84 published values, for cleanly laid metals and a few silicides on 16 semiconductors, and their difference between two semiconductors under one contact was 0.42 eV off (root mean square), or 0.38 eV without two partly finished cases. Diamond, SiC, GaN and ZnO were then set aside, as their barriers had been 0.6 to 1.2 eV off in separate checks of changing the contact, and on the other eleven it was 0.30 eV off, against 0.58 eV for predicting none, with barriers that were 0.16 eV too low on average, and nearly 0.4 eV on ZnS, ZnTe and CdTe. The difference between two contacts on one III–V crystal was worse than predicting none, and so was that between two nitrides or other such compounds on Si or Ge. On Ge, counting a later comparison, six of the seven contacts that were calculated under 0.35 eV measure 0.49 to 0.60. The ordered alloys, InAs, GaSb, AlSb, AlP, BP, BAs, BeTe, CdSe, the polar faces of CdS, compound contacts on any of these but Si and Ge, hole barriers, interface energies and the effect of changing the face are unchecked.", "properties": {"electron barrier": {"bar": "missed, with an error in a change of 0.42 eV, against a bar of 0.40 and 1.50 for predicting no change, once two partly finished cases are counted", "least_change_taken_as_resolved": "0.45 eV"}}, "failed": {"a barrier's change between two contacts on one III–V crystal": "an error in a change of 0.22 eV, against a bar of 0.40 and 0.17 for predicting no change", "a barrier's change between two nitrides or other such compounds on Si or Ge": "an error in a change of 0.36 eV, against a bar of 0.40 and 0.26 for predicting no change"}}, "notes": ["arsenic's chemical potential is against its layers as r²SCAN relaxed them, which lie much further apart than in grey arsenic", "every interface is clean and at 0 K; the search lets the outer 3 to 4 Å of each crystal mix, which for a reactive metal can take up most or all of the contact, as that may be only 11 Å thick", "the search is short and can miss the lowest arrangement, and the barriers have no image lowering or band bending", "the k-mesh is shifted to leave out the zone's centre, so states at a band's very edge aren't sampled; a negative barrier means that the Fermi level lies in the band, and its size is rough", "VASP supplied the band edges' small steps from the k-mesh to the true extrema, and the spin–orbit shift", "the two mixed elements' chemical potentials differ as the energies of formation of InAs and AlAs do, or as nearly as the contact allows", "InAlAs₂ is an ordered crystal, which stands for the alloy with equal parts"], "caution": "Some of these results are doubtful; see the notes after them.", "electron_barrier_eV": 0.26, "hole_barrier_eV": 1.1, "hse06_band_gap_eV": 1.36, "interface_energy_J_per_m2": -2.82, "interface_energy_with_no_reservoir_J_per_m2": -2.64, "values_are": "means over the cells", "cells_without_a_result": 0, "barrier_standard_error_eV": 0.14, "barrier_standard_error_is": "from the 0.14 eV by which such a contact's cells usually scatter", "chemical_potentials_against_the_elements_eV": {"In": -0.37, "Al": -0.85, "As": -0.37, "Y": 0.0}, "cells": [{"contact_face": "(10-11)", "contact_strains_percent": [6.8, -4.6], "area_angstrom2": 49.0, "formula": "Al11As26In12Y20", "electron_barrier_eV": 0.26, "hole_barrier_eV": 1.1, "interface_energy_J_per_m2": -2.82, "rough_electron_barriers_at_the_semiconductors_upper_and_lower_faces_from_the_field_in_its_middle_eV": [0.21, 0.31], "k_mesh": [4, 4, 1], "largest_force_eV_per_angstrom": 0.085, "relaxation_settled": true, "thickest_mixed_layer_angstrom": 4.2, "contact_atoms": 20, "contact_atoms_over_3.6_angstrom_from_the_semiconductors": 2, "structure_from_the_learned_potential": {"lattice_angstrom": [[4.156, 5.901, 0.0], [-4.156, 5.901, 0.0], [-0.516, -0.513, 37.074]], "species": ["Y", "Y", "Y", "As", "Y", "As", "As", "Y", "Y", "Y", "As", "Y", "Al", "As", "In", "In", "Al", "As", "As", "Al", "As", "As", "In", "In", "Al", "As", "Al", "As", "As", "As", "In", "In", "Al", "As", "Al", "As", "As", "As", "In", "In", "Al", "As", "Al", "As", "As", "As", "In", "In", "Al", "Al", "As", "As", "As", "Y", "As", "Y", "Y", "Y", "In", "In", "As", "Y", "Y", "Y", "Y", "Y", "Y", "Y", "Y"], "cartesian_positions_angstrom": [[2.558, 4.113, -15.288], [-3.448, 7.043, -15.042], [1.823, 9.454, -15.202], [2.261, 6.876, -14.31], [-0.396, 6.291, -14.044], [-1.884, 8.507, -12.86], [-2.808, 4.894, -12.886], [2.722, 5.4, -11.971], [-0.396, 3.246, -12.001], [0.504, 8.61, -11.153], [0.173, 5.863, -11.09], [-2.454, 6.594, -10.591], [2.994, 7.35, -9.778], [-0.357, 10.639, -9.294], [1.259, 3.636, -9.056], [-1.648, 4.02, -8.922], [-0.037, 5.745, -7.324], [1.986, 7.322, -7.432], [-2.062, 7.302, -7.469], [-0.028, 11.909, -7.172], [0.0, 10.455, -5.194], [0.0, 4.554, -5.194], [2.078, 2.951, -5.194], [2.078, 8.852, -5.194], [4.156, 5.901, -3.117], [-2.078, 7.249, -3.117], [0.0, 5.901, -3.117], [2.078, 7.249, -3.117], [0.0, 10.455, -1.039], [0.0, 4.554, -1.039], [2.078, 2.951, -1.039], [2.078, 8.852, -1.039], [4.156, 5.901, 1.039], [-2.078, 7.249, 1.039], [0.0, 5.901, 1.039], [2.078, 7.249, 1.039], [0.0, 10.455, 3.117], [0.0, 4.554, 3.117], [2.078, 2.951, 3.117], [2.078, 8.852, 3.117], [4.156, 5.901, 5.194], [-2.078, 7.249, 5.194], [0.0, 5.901, 5.194], [2.078, 7.249, 5.194], [-0.012, 10.376, 7.205], [0.007, 4.493, 7.237], [2.078, 8.797, 7.325], [-2.087, 8.771, 7.339], [-0.047, 11.677, 9.242], [0.033, 5.819, 9.276], [2.067, 7.332, 9.51], [-2.063, 7.25, 9.506], [-0.215, 10.613, 11.433], [0.046, 2.061, 11.444], [-0.01, 4.883, 11.548], [-0.033, 7.777, 11.754], [-2.3, 4.899, 13.225], [2.084, 4.924, 13.537], [2.703, 7.962, 14.128], [-2.42, 7.773, 14.274], [0.016, 10.329, 15.665], [0.288, 7.565, 16.038], [-1.479, 4.63, 16.47], [-0.242, 1.088, 16.757], [1.748, 3.918, 16.972], [-1.778, 6.97, 19.309], [0.225, 10.02, 18.864], [-0.497, 3.416, 19.534], [1.619, 6.41, 19.552]]}, "structure_relaxed_in_r2scan": {"lattice_angstrom": [[4.156, 5.901, 0.0], [-4.156, 5.901, 0.0], [-0.531, -0.502, 37.05]], "species": ["Y", "Y", "Y", "As", "Y", "As", "As", "Y", "Y", "Y", "As", "Y", "Al", "As", "In", "In", "Al", "As", "As", "Al", "As", "As", "In", "In", "Al", "As", "Al", "As", "As", "As", "In", "In", "Al", "As", "Al", "As", "As", "As", "In", "In", "Al", "As", "Al", "As", "As", "As", "In", "In", "Al", "Al", "As", "As", "As", "Y", "As", "Y", "Y", "Y", "In", "In", "As", "Y", "Y", "Y", "Y", "Y", "Y", "Y", "Y"], "cartesian_positions_angstrom": [[2.454, 4.164, -15.259], [-3.463, 7.067, -15.029], [1.701, 9.457, -15.202], [2.248, 6.957, -14.211], [-0.398, 6.261, -14.049], [-1.885, 8.483, -12.829], [-2.838, 4.915, -12.863], [2.725, 5.413, -11.96], [-0.411, 3.265, -12.019], [0.485, 8.591, -11.167], [0.181, 5.831, -10.999], [-2.434, 6.593, -10.579], [2.992, 7.37, -9.815], [-0.326, 10.644, -9.277], [1.278, 3.623, -9.058], [-1.668, 3.982, -8.86], [-0.022, 5.754, -7.35], [2.047, 7.301, -7.398], [-2.028, 7.307, -7.426], [0.021, 11.901, -7.18], [0.0, 10.455, -5.194], [0.0, 4.554, -5.194], [2.078, 2.951, -5.194], [2.078, 8.852, -5.194], [4.156, 5.901, -3.117], [-2.078, 7.249, -3.117], [0.0, 5.901, -3.117], [2.078, 7.249, -3.117], [0.0, 10.455, -1.039], [0.0, 4.554, -1.039], [2.078, 2.951, -1.039], [2.078, 8.852, -1.039], [4.156, 5.901, 1.039], [-2.078, 7.249, 1.039], [0.0, 5.901, 1.039], [2.078, 7.249, 1.039], [0.0, 10.455, 3.117], [0.0, 4.554, 3.117], [2.078, 2.951, 3.117], [2.078, 8.852, 3.117], [4.156, 5.901, 5.194], [-2.078, 7.249, 5.194], [0.0, 5.901, 5.194], [2.078, 7.249, 5.194], [-0.012, 10.386, 7.195], [0.005, 4.499, 7.22], [2.077, 8.799, 7.335], [-2.085, 8.776, 7.347], [-0.052, 11.678, 9.239], [0.029, 5.805, 9.273], [2.057, 7.313, 9.489], [-2.07, 7.236, 9.479], [-0.199, 10.646, 11.426], [0.045, 2.047, 11.449], [0.012, 4.88, 11.538], [-0.056, 7.784, 11.716], [-2.278, 4.931, 13.229], [2.076, 4.967, 13.558], [2.693, 7.991, 14.12], [-2.395, 7.806, 14.254], [0.034, 10.319, 15.67], [0.316, 7.52, 16.04], [-1.467, 4.596, 16.468], [-0.239, 1.098, 16.731], [1.73, 3.967, 16.956], [-1.754, 6.944, 19.367], [0.181, 10.04, 18.834], [-0.545, 3.434, 19.554], [1.654, 6.411, 19.562]]}}], "notes_on_the_results": {"notes": ["in cell 1 the two interfaces together are rich in the semiconductor's anions, as the search could choose among a face's endings and add atoms; a real contact with fewer to draw on could have another barrier", "in its cell the two crystals have mixed, so the interface isn't abrupt: the barrier there is that of the mixed layer found, and not of the contact's own crystal and face, and the interface energy includes the heat of that reaction, as far as this thin cell and short search let it go", "the search could add or remove atoms at the chemical potentials given, as if from a reservoir, and the interface energy includes what that gained; had the two crystals been their only source, with pure elements left over or the alloy's proportions shifted, the same cells would give −2.64 J/m², or less if those elements reacted in turn"]}, "run_times": ["structure search with the learned potential PET-MAD (69 atoms): 287 s on 16 vCPUs (Intel Xeon).", "r²SCAN relaxation in our DFT code (69 atoms): 54 s on 16 vCPUs (AMD EPYC).", "r²SCAN single point in our DFT code (69 atoms): 501 s on 16 vCPUs (Intel Xeon)."]}